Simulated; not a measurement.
{"series": "H in the N vacancy → the vacancy + H on a nearby anion, in a cell of charge +2, at the vacancy that N253 leaves in a stack of Si₃N₄ on the polar faces of Al₀.₂₅Ga₀.₇₅N, and in stacks of the same bonding, by the channel's share of Al", "what_changes": "the channel's share of Al", "about": "These values are gathered from the members' own records, and the series may have further members that aren't given here. A pair of members is compared in the methods that have both. The methods disagree on it if two put it in opposite orders, each by more than any stated margin, and it's otherwise too close to tell if one is within that margin. Signs are counted likewise. A percentage is null where the mean size is within the margin. Agreement between methods doesn't show that they're right.", "quantities": [{"quantity": "the barrier from the start, in eV", "methods_and_checks": ["Plane-wave PAW DFT, with waves that fade out about a cutoff of 510 eV and end at 561, the one k-point (¼, ¼, ¼) and 0.01 eV of Gaussian smearing. A learned potential proposed each route, and r²SCAN and HSE06 each relaxed its ends and its elastic band, unless a member's note says otherwise. The other hybrids are single points on HSE06's path, and the other functionals on r²SCAN's. Each member has its own lowest route, so the partner atoms can differ, as well as what the series changes. A route has a start and an end. Each is this route's own local minimum, with the reactants or the products side by side, and their lowest form can lie well under it. Against 10 measured activation energies of H₂'s reaction with dangling bonds and of the H's loss, with zero-point terms, HSE06 was 0.35 eV off on average (16% of their size). That missed our marks, but beat predicting no change between like cases. The others' mean misses were: HISS 0.36 eV (17%), r²SCAN 0.39 eV (18%). At the Si and Ge of a channel, its barriers counted from H₂ in the gas were on average 0.33 eV too low (21%), and its energies to free an H atom 0.48 eV too high (18%). Some of the measured barriers count from H₂ dissolved in the oxide, which could move that first error by 0.1 eV (6%) either way. Those are all in Si, SiGe, SiC or SiO₂, and no other material's, passivant's or step's energy was checked."], "members": [{"member": "0%: a vacancy of N, with GaN", "note": "In HSE06 and r²SCAN the top still has the end's bonds unstretched. They change between other images, where a top of their own wasn't climbed, and could be higher. In HSE06 the path passes a well of at least 0.64 eV, so it is more than one step, and only one of its tops was climbed. In r²SCAN the path passes a well of at least 0.50 eV, so it is more than one step, and only one of its tops was climbed. In r²SCAN another route's end, with the products placed otherwise, lies 0.27 eV under this one's, so the barrier from there is that much higher.", "HSE06": 2.55, "HISS": 2.61, "r²SCAN": 2.5}, {"member": "25%: a vacancy of N, with Al₀.₂₅Ga₀.₇₅N", "note": "In HSE06 and r²SCAN the top still has the end's bonds unstretched. They change between other images, where a top of their own wasn't climbed, and could be higher. In HSE06 the path passes a well of at least 0.65 eV, so it is more than one step, and only one of its tops was climbed. In r²SCAN the path passes a well of at least 0.45 eV, so it is more than one step, and only one of its tops was climbed. In r²SCAN another route's end, with the products placed otherwise, lies 0.22 eV under this one's, so the barrier from there is that much higher.", "HSE06": 2.56, "HISS": 2.63, "r²SCAN": 2.52}], "agreement": {"margin": 0.05, "all methods": {"on_each_member's_sign": {"agree": 2, "disagree": 0}, "on_each_pair's_order": {"agree": 0, "disagree": 0, "too_close_to_tell": 1}}, "HISS against HSE06": {"on_each_member's_sign": {"agree": 2, "disagree": 0}, "on_each_pair's_order": {"agree": 0, "disagree": 0, "too_close_to_tell": 1}, "mean_difference": 0.065, "mean_absolute_difference_as_percent_of_the_mean_size": 2.5, "mean_absolute_difference_in_changes_between_members_as_percent_of_their_mean_size": null}, "r²SCAN against HSE06": {"on_each_member's_sign": {"agree": 2, "disagree": 0}, "on_each_pair's_order": {"agree": 0, "disagree": 0, "too_close_to_tell": 1}, "mean_difference": -0.045, "mean_absolute_difference_as_percent_of_the_mean_size": 1.8, "mean_absolute_difference_in_changes_between_members_as_percent_of_their_mean_size": null}}}, {"quantity": "the reverse barrier, in eV", "methods_and_checks": ["Plane-wave PAW DFT, with waves that fade out about a cutoff of 510 eV and end at 561, the one k-point (¼, ¼, ¼) and 0.01 eV of Gaussian smearing. A learned potential proposed each route, and r²SCAN and HSE06 each relaxed its ends and its elastic band, unless a member's note says otherwise. The other hybrids are single points on HSE06's path, and the other functionals on r²SCAN's. Each member has its own lowest route, so the partner atoms can differ, as well as what the series changes. A route has a start and an end. Each is this route's own local minimum, with the reactants or the products side by side, and their lowest form can lie well under it. Against 10 measured activation energies of H₂'s reaction with dangling bonds and of the H's loss, with zero-point terms, HSE06 was 0.35 eV off on average (16% of their size). That missed our marks, but beat predicting no change between like cases. The others' mean misses were: HISS 0.36 eV (17%), r²SCAN 0.39 eV (18%). At the Si and Ge of a channel, its barriers counted from H₂ in the gas were on average 0.33 eV too low (21%), and its energies to free an H atom 0.48 eV too high (18%). Some of the measured barriers count from H₂ dissolved in the oxide, which could move that first error by 0.1 eV (6%) either way. Those are all in Si, SiGe, SiC or SiO₂, and no other material's, passivant's or step's energy was checked."], "members": [{"member": "0%: a vacancy of N, with GaN", "note": "In HSE06 and r²SCAN the top still has the end's bonds unstretched. They change between other images, where a top of their own wasn't climbed, and could be higher. In HSE06 the path passes a well of at least 0.64 eV, so it is more than one step, and only one of its tops was climbed. In r²SCAN the path passes a well of at least 0.50 eV, so it is more than one step, and only one of its tops was climbed. In r²SCAN another route's end, with the products placed otherwise, lies 0.27 eV under this one's, so the barrier from there is that much higher.", "HSE06": 2.43, "HISS": 2.39, "r²SCAN": 2.39}, {"member": "25%: a vacancy of N, with Al₀.₂₅Ga₀.₇₅N", "note": "In HSE06 and r²SCAN the top still has the end's bonds unstretched. They change between other images, where a top of their own wasn't climbed, and could be higher. In HSE06 the path passes a well of at least 0.65 eV, so it is more than one step, and only one of its tops was climbed. In r²SCAN the path passes a well of at least 0.45 eV, so it is more than one step, and only one of its tops was climbed. In r²SCAN another route's end, with the products placed otherwise, lies 0.22 eV under this one's, so the barrier from there is that much higher.", "HSE06": 2.44, "HISS": 2.42, "r²SCAN": 2.4}], "agreement": {"margin": 0.05, "all methods": {"on_each_member's_sign": {"agree": 2, "disagree": 0}, "on_each_pair's_order": {"agree": 0, "disagree": 0, "too_close_to_tell": 1}}, "HISS against HSE06": {"on_each_member's_sign": {"agree": 2, "disagree": 0}, "on_each_pair's_order": {"agree": 0, "disagree": 0, "too_close_to_tell": 1}, "mean_difference": -0.03, "mean_absolute_difference_as_percent_of_the_mean_size": 1.2, "mean_absolute_difference_in_changes_between_members_as_percent_of_their_mean_size": null}, "r²SCAN against HSE06": {"on_each_member's_sign": {"agree": 2, "disagree": 0}, "on_each_pair's_order": {"agree": 0, "disagree": 0, "too_close_to_tell": 1}, "mean_difference": -0.04, "mean_absolute_difference_as_percent_of_the_mean_size": 1.6, "mean_absolute_difference_in_changes_between_members_as_percent_of_their_mean_size": null}}}, {"quantity": "the reaction energy, in eV", "methods_and_checks": ["Plane-wave PAW DFT, with waves that fade out about a cutoff of 510 eV and end at 561, the one k-point (¼, ¼, ¼) and 0.01 eV of Gaussian smearing. A learned potential proposed each route, and r²SCAN and HSE06 each relaxed its ends and its elastic band, unless a member's note says otherwise. The other hybrids are single points on HSE06's path, and the other functionals on r²SCAN's. Each member has its own lowest route, so the partner atoms can differ, as well as what the series changes. A route has a start and an end. Each is this route's own local minimum, with the reactants or the products side by side, and their lowest form can lie well under it. Against 10 measured activation energies of H₂'s reaction with dangling bonds and of the H's loss, with zero-point terms, HSE06 was 0.35 eV off on average (16% of their size). That missed our marks, but beat predicting no change between like cases. The others' mean misses were: HISS 0.36 eV (17%), r²SCAN 0.39 eV (18%). At the Si and Ge of a channel, its barriers counted from H₂ in the gas were on average 0.33 eV too low (21%), and its energies to free an H atom 0.48 eV too high (18%). Some of the measured barriers count from H₂ dissolved in the oxide, which could move that first error by 0.1 eV (6%) either way. Those are all in Si, SiGe, SiC or SiO₂, and no other material's, passivant's or step's energy was checked."], "members": [{"member": "0%: a vacancy of N, with GaN", "note": "In HSE06 and r²SCAN the top still has the end's bonds unstretched. They change between other images, where a top of their own wasn't climbed, and could be higher. In HSE06 the path passes a well of at least 0.64 eV, so it is more than one step, and only one of its tops was climbed. In r²SCAN the path passes a well of at least 0.50 eV, so it is more than one step, and only one of its tops was climbed. In r²SCAN another route's end, with the products placed otherwise, lies 0.27 eV under this one's, so the barrier from there is that much higher.", "HSE06": 0.12, "HISS": 0.22, "r²SCAN": 0.12}, {"member": "25%: a vacancy of N, with Al₀.₂₅Ga₀.₇₅N", "note": "In HSE06 and r²SCAN the top still has the end's bonds unstretched. They change between other images, where a top of their own wasn't climbed, and could be higher. In HSE06 the path passes a well of at least 0.65 eV, so it is more than one step, and only one of its tops was climbed. In r²SCAN the path passes a well of at least 0.45 eV, so it is more than one step, and only one of its tops was climbed. In r²SCAN another route's end, with the products placed otherwise, lies 0.22 eV under this one's, so the barrier from there is that much higher.", "HSE06": 0.12, "HISS": 0.21, "r²SCAN": 0.12}], "agreement": {"margin": 0.05, "all methods": {"on_each_member's_sign": {"agree": 2, "disagree": 0}, "on_each_pair's_order": {"agree": 0, "disagree": 0, "too_close_to_tell": 1}}, "HISS against HSE06": {"on_each_member's_sign": {"agree": 2, "disagree": 0}, "on_each_pair's_order": {"agree": 0, "disagree": 0, "too_close_to_tell": 1}, "mean_difference": 0.095, "mean_absolute_difference_as_percent_of_the_mean_size": 79.2, "mean_absolute_difference_in_changes_between_members_as_percent_of_their_mean_size": null}, "r²SCAN against HSE06": {"on_each_member's_sign": {"agree": 2, "disagree": 0}, "on_each_pair's_order": {"agree": 0, "disagree": 0, "too_close_to_tell": 1}, "mean_difference": 0.0, "mean_absolute_difference_as_percent_of_the_mean_size": 0.0, "mean_absolute_difference_in_changes_between_members_as_percent_of_their_mean_size": null}}}]}